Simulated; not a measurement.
{"formula": "AgGaTeS", "space_group": "Cc", "property": "electric field gradients and quadrupole couplings", "method": {"name": "r²SCAN+rVV10", "program": "dft", "known_error": "In our tests on 74 crystals, 83 quadrupole couplings of various elements lay typically 10% from the measured ones, and within 25% four times in five, though small ones can be far off."}, "notes": ["The gradients are for atoms at rest. Vzz is the tensor's principal value of largest size. A coupling is the size of eQVzz/h, for the isotope's tabulated quadrupole moment Q (Stone, IAEA, INDC(NDS)-0833, 2021).", "Spin–orbit coupling is left out, which can move the gradients at and beside Te. In our tests it moved some heavy elements' by next to nothing, and Bi's in Bi₂Se₃ by over half.", "The remaining notes are on the crystal's structure and ground state.", "r²SCAN+rVV10 puts Cu's and Ag's filled d levels too high, so such a compound's gap is typically 0.6 to 1.1 eV too narrow, and can close."], "caution": "Some of these results are doubtful; see the notes after them.", "structure": {"cell": {"a": 8.519, "b": 8.545, "c": 6.87, "beta": 125.84}, "sites": [["Ag", "4a", 0, 0.152, 0], ["Ga", "4a", 0.0377, 0.3894, 0.5004], ["Te", "4a", 0.1611, 0.1314, 0.7473], ["S", "4a", 0.1377, 0.3969, 0.253]], "relaxed_in": "r²SCAN+rVV10", "starting_structure": "a calculated one, made by putting other elements into a structure from the Materials Project or the Crystallography Open Database and relaxing it with the learned potential PET-OMat"}, "values": {"sites": {"Ag": {"Vzz_1e21_V_per_m2": 5.5, "asymmetry": 0.47}, "Ga": {"Vzz_1e21_V_per_m2": -0.66, "asymmetry": 0.28, "Vzz_axis": "at 31° to its shortest bond (to S)", "isotope": "69Ga", "quadrupole_coupling_size_MHz": 2.71, "highest_NQR_line_MHz": 1.37}, "Te": {"Vzz_1e21_V_per_m2": -31.2, "asymmetry": 0.67}, "S": {"Vzz_1e21_V_per_m2": 7.33, "asymmetry": 1.0, "isotope": "33S", "quadrupole_coupling_size_MHz": 12.3, "highest_NQR_line_MHz": 7.1}}}, "ground_state": {"method": "r²SCAN+rVV10", "program": "dft", "energy_above_hull_meV_per_atom": 27, "magnetic_order": "none"}, "notes_on_the_results": {"notes": ["By Löwdin's projections, Ga's p orbital along the axis of Vzz holds 0.57 electrons, and the two across it 0.61 each on average. These counts move charge from anions to cations, so they compare only between sites with like neighbours, and to about 0.03 electron. In our tests an imbalance of under 0.2 electron followed the gradient poorly.", "Where the asymmetry is near 1, Vzz's sign and axis say little."]}, "run_times": {"this_property": ["r²SCAN+rVV10 single point with electric field gradients (8 atoms, 200 k-points): 28 s on 4 vCPUs (AMD EPYC).", "r²SCAN+rVV10 single point (8 atoms, 200 k-points): 23 s on 4 vCPUs (AMD EPYC).", "Together these used 3.4 vCPU-minutes."]}}